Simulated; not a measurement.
{"formula": "CaZnSi2O6", "space_group": "C2/c", "property": "point defect", "of": {"defect": "Si on Zn's site"}, "method": {"name": "HSE06 supercell at one k-point, with the atoms held where r²SCAN left them after a search in PBEsol, and corrected for its size", "program": "VASP 6.6.1, with our DFT code for the band gap and the permittivities, and pydefect 0.10.1 for the correction", "known_error": "This sort of defect wasn't checked systematically, but donors' levels deeper than 0.1 eV were 0.3 eV from measured ones on average, and anion vacancies' 0.5 eV."}, "notes": ["Charges from +2 to 0 were calculated, in a supercell of 80 atoms whose images lie 9.8 Å apart. There, at one mean-value k-point, away from Γ, VASP relaxed eleven defect structures with PBEsol, and then, with r²SCAN, the best at each charge that the defect held. A relaxation stops, often at its first step in the second functional, once it is predicted to gain under 4 meV more in the first or 8 meV in the second, and that gain is counted. One that runs out of steps may have up to 50 meV left. The size correction (after Kumagai and Oba) uses a static permittivity of 8.1 to 10.8 by axis.", "Only the nearest neighbours are listed, so longer bonds may be left out.", "The remaining notes are on the crystal's structure and ground state.", "The gap in r²SCAN is typically 20 to 30% too narrow, by our tests."], "caution": "Some of these results are doubtful; see the notes after them.", "structure": {"cell": {"a": 9.815, "b": 8.95, "c": 5.256, "beta": 105.93}, "sites": [["Ca", "4e", 0, 0.2009, 0.25], ["Zn", "4e", 0, 0.5943, 0.25], ["Si", "8f", 0.2136, 0.0927, 0.7699], ["O", "8f", 0.1164, 0.4111, 0.1439], ["O", "8f", 0.1396, 0.2492, 0.6775], ["O", "8f", 0.1499, 0.0186, 0.005]], "relaxed_in": "r²SCAN", "starting_structure": "a measured one from the Crystallography Open Database"}, "values": {"host_band_gap_eV": 6.17, "stable_charges": [2, 0], "further_charges_may_be_stable": true, "transition_levels": [{"charges": "+2/0", "above_valence_band_eV": 5.03, "below_conduction_band_eV": 1.14}]}, "ground_state": {"method": "r²SCAN", "program": "our DFT code", "energy_above_hull_meV_per_atom": 10, "magnetic_order": "none"}, "notes_on_the_results": {"notes": ["VASP then ran HSE06 on three of the defect's structures and on the perfect cell, with the atoms held. Those are the states that were stable in r²SCAN or might become so, and the hybrid hasn't tested any other charge. The valence-band top is the perfect cell's highest level, moved by r²SCAN's step from its k-point to the true top, and the gap of 6.2 eV is HSE06's by our DFT code.", "As the Fermi level rises through the gap, the defect's charge goes from +2 to 0. (+2/0) lies 5.03 eV above the valence-band top and 1.14 eV below the conduction-band bottom. It takes more than one electron at once (negative U), and there the charge +1 lies 0.38 eV higher. No negative state was found to be stable in the gap.", "Counting from the valence-band top, the study from r²SCAN's energies, in the same gap, has (+2/0) at 5.04 eV.", "At a charge of +2, it has 6 O at 1.81 to 1.87 Å, where Zn had 6 O at 2.07 to 2.16 Å. At a charge of 0, it has 3 O at 1.82 to 1.89 Å, where Zn had 6 O at 2.07 to 2.16 Å (of which 3 O are now 2.51 to 2.77 Å away), and lies 0.3 Å off the site.", "No run was made at a negative charge, since the search stops where PBEsol shows no level of the defect's own for more electrons, so such a state isn't ruled out.", "HSE06 often makes so wide a gap too narrow, by a few tenths of an eV or, in the widest, by over 2 eV, so levels may lie further from one edge or both than is given, and one just inside the true gap may be missed."]}, "run_times": {"this_property": ["Our DFT code, r²SCAN single point (20 atoms, 45 k-points): 12 s on 4 vCPUs (AMD EPYC).", "Our DFT code, HSE06 single point with band energies (20 atoms, 30 k-points, bands at 2 k-points): 49 s on 16 vCPUs (AMD EPYC).", "Our DFT code, r²SCAN single point with band energies (20 atoms, 90 k-points, bands at 4 k-points): 29 s on 4 vCPUs (AMD EPYC).", "Our DFT code, r²SCAN DFPT Γ-point phonons, permittivity and Born charges with their ground state (20 atoms, 45 k-points, further k-points of its own for the field's response): 28 s on 16 vCPUs (AMD EPYC).", "pydefect, finite-size charge corrections, 10 runs: 2 to 3 s each on 4 vCPUs (AMD EPYC), summing to 27 s.", "Its runs, timed or not, include those on the perfect crystal, and the semilocal search for the defect's structures."]}}